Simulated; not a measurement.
{"formula": "CuMg14AlO16", "space_group": "P4/mmm", "property": "orbital make-up of the electronic states", "method": {"name": "r²SCAN, with Löwdin's projections of the states", "program": "our DFT code", "known_error": "In our tests on 61 crystals, our DFT code and VASP agreed within 0.05 eV on a centre and 1 point on a share nine times in ten, but another choice of orbitals often changes a share by 10 to 60% of itself, and typically moves a centre by 0.1 eV, or by 0.3 for an early metal's d and 0.7 for a metal's p."}, "notes": ["Our DFT code projects the states on free atoms' orbitals, made orthogonal by Löwdin's method, and our own script averages over energy, so counts and shares are approximate.", "A shell's centre is the mean energy of the middle 80% of its filled states, over all its element's atoms, and its marks are the means around their 10% and 90% points. Its count includes its share of the bonds, so a formally empty shell has one too.", "What a shell has below the lowest energy that is counted, as in the 2s bands of N, O and F, is left out, so its count can be short.", "Energies are from the valence-band top, and states are counted down to −12 eV. A shell may have gaps between its marks, so its centre is a mean and needn't be a level. Weight in a distant band can pull a mark far out, and the centre too.", "The shares of the highest filled and the lowest empty state are means over any states that are degenerate with them. Those within 0.3 eV can differ, since a flatter band nearby can outweigh that state.", "The remaining notes are on the crystal's structure and ground state.", "r²SCAN binds monovalent Cu in oxides too weakly against divalent Cu and the metal, by about 0.1 eV for each Cu atom in our test against measurement. So it makes Cu₂O unstable against CuO and Cu, though the real one is stable.", "r²SCAN puts Cu's and Ag's filled d levels too high, so such a compound's gap is typically 0.8 to 1.5 eV too narrow, and can close."], "caution": "Some of these results are doubtful; see the notes after them.", "structure": {"cell": {"a": 8.441, "c": 4.178}, "sites": [["Cu", "1a", 0, 0, 0], ["Mg", "2f", 0, 0.5, 0], ["Mg", "4j", 0.2447, 0.2447, 0], ["Mg", "4m", 0.2453, 0, 0.5], ["Mg", "4o", 0.2479, 0.5, 0.5], ["Al", "1c", 0.5, 0.5, 0], ["O", "1b", 0, 0, 0.5], ["O", "1d", 0.5, 0.5, 0.5], ["O", "2e", 0, 0.5, 0.5], ["O", "4k", 0.2509, 0.2509, 0.5], ["O", "4l", 0.269, 0, 0], ["O", "4n", 0.2717, 0.5, 0]], "relaxed_in": "r²SCAN", "starting_structure": "a calculated one from the Alexandria database"}, "values": {"filled_shells": {"Cu 3d": {"electrons_per_atom": 9.9, "centre_eV": -1.27, "lower_mark_eV": -3.4, "upper_mark_eV": -0.5}, "Al 3p": {"electrons_per_atom": 0.7, "centre_eV": -8.16, "lower_mark_eV": -9.2, "upper_mark_eV": -6.4}, "O 2p": {"electrons_per_atom": 5.5, "centre_eV": -6.2, "lower_mark_eV": -8.3, "upper_mark_eV": -4.8}}, "shares_within_0.3_eV_of_the_valence_band_top_percent": {"Cu 3d": 74, "O 2p": 20, "the rest": 7}, "shares_within_0.3_eV_of_the_conduction_band_bottom_percent": {"O 2p": 4, "the rest": 96}, "shares_of_the_highest_filled_state_percent": {"Cu 3d": 71, "O 2p": 21, "the rest": 8}, "shares_of_the_lowest_empty_state_percent": {"O 2p": 1, "the rest": 99}}, "ground_state": {"method": "r²SCAN", "program": "our DFT code", "energy_above_hull_meV_per_atom": 71, "magnetic_order": "none"}, "notes_on_the_results": {"notes": ["The rest of the states lies in shells that aren't named, such as most elements' outer s, or in no orbital, as between the atoms. At the conduction-band bottom it is so large that the named shells are a poor description. Most metals' empty p shells aren't projected on, so their neighbours' counts and shares take in part of that weight.", "The remaining notes are on the crystal's structure and ground state.", "Another structure of this formula, one from the Materials Project in space group Pmmm, lies 16 meV per atom below the crystal."]}, "run_times": {"this_property": ["Our DFT code, r²SCAN single point with density of states (32 atoms, 112 k-points, 637-point k-mesh for the density of states): 27 s on 16 vCPUs (AMD EPYC)."]}}